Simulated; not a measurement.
{"formula": "Y2Ir3Ge", "space_group": "P6_3/mmc", "property": "Bader charges", "method": {"name": "r²SCAN, with Bader's analysis of the density", "program": "our DFT code", "known_error": "In our tests on over 100 crystals, our DFT code's and VASP's mean charges of an element differed by 0.01 e in the median, and by about 0.3 e at most, in perchlorates, where our DFT code's match a calculation with all the electrons."}, "notes": ["A Bader charge is not an oxidation state: in a salt it's usually smaller, and in an alloy it also counts how the atoms share the space.", "Our own script averages the atoms' charges, and gives any maximum of the density on a bond between two like atoms of a non-metal or metalloid to those atoms.", "Electrons between the atoms, as in an electride, count as an atom's unless the density has a maximum there.", "The values leave out spin–orbit coupling."], "structure": {"cell": {"a": 5.525, "c": 8.073}, "sites": [["Y", "4f", "1/3", "2/3", 0.063], ["Ir", "6h", 0.8298, 0.6596, 0.25], ["Ge", "2a", 0, 0, 0]], "relaxed_in": "r²SCAN", "starting_structure": "a calculated one from the Alexandria database"}, "values": {"mean_charges_e": {"Y": 1.67, "Ir": -1.17, "Ge": 0.16}, "mean_basin_volumes_Å3": {"Y": 14.0, "Ir": 21.3, "Ge": 14.7}}, "ground_state": {"method": "r²SCAN", "program": "our DFT code", "energy_above_hull_meV_per_atom": 56, "magnetic_order": "none"}, "run_times": {"this_property": ["Our DFT code, r²SCAN single point with Bader charges (12 atoms, 486 k-points): 30 s on 4 vCPUs (AMD EPYC)."]}}